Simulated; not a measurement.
{"formula": "Rb2AgFeF6", "space_group": "Fm-3m", "property": "relaxed structure and formation energy", "method": {"name": "r²SCAN+U (U = 2.5 eV on Fe)", "program": "dft", "known_error": "On oxides and halides with a U in our tests, it missed measured formation enthalpies by 0.03 eV per atom and volumes by 1% on average. Its competing phases and elements may have used any of our builds. Put on one zero, their energies agreed within 0.13 meV per atom in nine of ten, but about one magnetic run in fifty ended in another state."}, "notes": ["A learned potential took the relaxation's first steps, and DFT finished it. No distortion of lower symmetry was looked for, except any that an order of spins or orbitals brings, so the crystal may be unstable against one.", "The hull is built from a list of measured and predicted phases of these elements, in the same method. Most of those were relaxed by a learned potential and then loosely by DFT, which in a few left the potential's cell as it was.", "The energies of the metals with a U, and of O₂, F₂ and Cl₂, each have a shift that is fitted to measured formation enthalpies.", "In our tests on fluorides of Cr and Co, the method favoured the metal's higher valence by about 0.2 eV per metal atom, which bears on the energy above the hull.", "The formation energy is relative to bcc Rb, fcc Ag, Fe's fitted energy and F₂'s fitted energy.", "Our list of phases has no other structure of this formula, so none was compared.", "Its gap is called direct or indirect in the zone of the magnetic cell, which is twice as large as the crystal's primitive cell and folds its bands.", "In our tests on five chlorides and bromides, the gap in r²SCAN with a U was up to 1.5 eV too narrow. We have tested no fluoride, whose gap may be several eV too narrow.", "r²SCAN+U can choose the wrong magnetic order, or give one to a crystal that really has none."], "values": {"formation_energy_eV_per_atom": -2.581, "energy_above_hull_meV_per_atom": 0, "band_gap_eV": 2.11, "gap_is_direct": false, "least_direct_gap_eV": 2.12, "density_g_per_cm3": 4.58, "volume_Å3_per_atom": 16.26, "magnetic_order": "antiferromagnetic", "kind_of_order_is_decided_in_this_method": true, "net_moment_μB_per_formula_unit": 0.0, "dimensions_of_bonding": 3, "is_polar": false, "nearest_neighbours_Å": {"Fe–F": 1.94, "Ag–F": 2.39, "Rb–F": 3.07}, "neighbours": {"Rb": "12 F at 3.07 Å [RbF₁₂ cuboctahedron]", "Ag": "6 F at 2.39 Å [AgF₆ octahedron]", "Fe": "6 F at 1.94 Å [FeF₆ octahedron]", "F": "1 Fe at 1.94 Å, 1 Ag at 2.39 Å (Fe–F–Ag 180°) and 4 Rb at 3.07 Å"}, "shortest_distances_of_other_pairs_Å": {"Rb–Ag": 3.75, "Rb–Fe": 3.75}, "lowest_mixture_of_other_formulas": [{"formula": "Rb2FeF5", "space_group": "Pnma", "share_of_atoms": 0.8, "formation_energy_eV_per_atom": -2.917, "structure_is_from": "the Materials Project"}, {"formula": "AgF", "space_group": "P6_3/mmc", "share_of_atoms": 0.2, "formation_energy_eV_per_atom": -1.169, "structure_is_from": "our own calculations"}], "energy_above_that_mixture_meV_per_atom": -13}, "structure": {"cell": {"a": 8.665}, "sites": [["Rb", "8c", 0.25, 0.25, 0.25], ["Ag", "4a", 0, 0, 0], ["Fe", "4b", 0.5, 0.5, 0.5], ["F", "24e", 0.2759, 0, 0]], "relaxed_in": "r²SCAN+U (U = 2.5 eV on Fe)", "before_relaxation": {"source": "a calculated one from the Alexandria database", "space_group": "Fm-3m", "cell": {"a": 8.82}, "sites": [["Rb", "8c", 0.25, 0.25, 0.25], ["Ag", "4a", 0, 0, 0], ["Fe", "4b", 0.5, 0.5, 0.5], ["F", "24e", 0.2772, 0, 0]]}}, "notes_on_the_results": {"notes": ["Through its 6 F, Ag shares corners with 6 Fe. Through its 6 F, Fe shares corners with 6 Ag. That count leaves out Rb.", "The AgF in the mixture lies 20 meV per atom below a measured form, which is in space group Fm-3m (COD 9008598).", "The relaxed crystal is itself among the listed phases, one from Alexandria.", "Occupations of the d shells' natural orbitals, out of 1 for each spin, with U = 2.5 eV on Fe: Fe, majority 1.00 × 3, 0.99 × 2 and minority 0.22 × 2, 0.08 × 3."]}, "run_times": {"relaxation_and_ground_state": ["The learned potential PET-OMat, first guess at the structure, which DFT may not use (10 atoms): 7 s on 4 vCPUs (Intel Xeon).", "r²SCAN+U single point, 7 runs (spin-polarised): from 7 s (10 atoms, 4×4×4 k-mesh) to 24 s (20 atoms, 108 k-points) on 4 vCPUs (AMD EPYC), summing to 91 s.", "r²SCAN+U relaxation (10 atoms, 4×4×4 k-mesh, spin-polarised, 4 steps): 14 s on 4 vCPUs (AMD EPYC).", "r²SCAN+U single point (10 atoms, 4×4×4 k-mesh, light settings): 7 s on 4 vCPUs (AMD EPYC).", "r²SCAN+U single point with band energies, 2 runs (20 atoms, 108 k-points, spin-polarised): 19 s (bands at 42 k-points) and 21 s (bands at 31 k-points) on 16 vCPUs (AMD EPYC).", "Together these used 19 vCPU-minutes."]}}